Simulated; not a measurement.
{"formula": "Sr3Ga3Al", "space_group": "C2/m", "property": "surface energy and work function", "of": {"face": "(2 0 -1)", "termination": "Sr, with Sr at 0.15 Å and SrGa at 0.28 Å beneath it as cut"}, "method": {"name": "r²SCAN on a slab", "program": "dft", "known_error": "In our r²SCAN tests, work functions were 0.2 eV too low on average and up to 0.7 (37 faces of 16 crystals), and five elements' mean surface energies within 21% of measurement; compounds' are untested."}, "notes": ["The surface stress is rough: in our test on one face of a metal, it went from 0.8 to 1.9 N/m with the mesh and the thickness.", "The cut breaks 16.0 Sr–Sr (3.93 to 4.09 Å), 11.6 Sr–Ga (3.40 to 3.56 Å), 2.9 Sr–Al (3.43 Å) and 1.5 Ga–Ga (2.87 Å) bonds per nm², for the two new faces together.", "The slab is bare and stoichiometric. A learned potential (PET-OMat) chose its cut and starting positions, from which r²SCAN relaxed it. A reconstruction may have been missed, and no other thickness was tried."], "values": {"surface_energy_J_per_m2": 0.46, "work_function_eV": 2.46, "tensile_surface_stress_averaged_over_directions_N_per_m": 1.0, "outer_atoms_move_out_from_slab_middle_A": {"Sr": 0.06}}, "structure": {"cell": {"a": 11.397, "b": 4.762, "c": 15.466, "beta": 111.15}, "sites": [["Sr", "4i", 0.0333, 0, 0.3838], ["Sr", "4i", 0.1058, 0, 0.9215], ["Sr", "4i", 0.2501, 0, 0.2306], ["Ga", "4i", 0.3651, 0, 0.4647], ["Ga", "4i", 0.405, 0, 0.9234], ["Ga", "4i", 0.4471, 0, 0.7683], ["Al", "4i", 0.2598, 0, 0.6016]], "relaxed_in": "r²SCAN", "starting_structure": "a calculated one from the Alexandria database", "slab": {"atoms": 28, "thickness_A": 11.4, "surface_cell": {"a": 4.76, "b": 14.62, "gamma": 80.6}}}, "ground_state": {"method": "r²SCAN", "program": "dft", "energy_above_hull_meV_per_atom": 27, "magnetic_order": "none"}, "run_times": {"this_property": ["The learned potential PET-OMat, first guess at the structure, which DFT may not use (14 atoms): 8 s on 4 vCPUs (Intel Xeon).", "The learned potential PET-OMat, screening and relaxations of candidate slabs, 3 runs (at most 112 atoms): from 37 s (1 face) to 6.2 min (16 faces) on 16 vCPUs, summing to 7.6 min.", "r²SCAN relaxation in a fixed cell, 5 runs (cell with vacuum): from 11 s (14 atoms, 64 k-points, 5 steps) to 84 s (70 atoms, 12 k-points, 6 steps) on 16 vCPUs, summing to 2.8 min.", "r²SCAN single point, 8 runs: from 11 s (14 atoms, 144 k-points, cell with vacuum) to 75 s (14 atoms, 560 k-points) on 16 vCPUs, summing to 4.2 min.", "Together these used 3.9 vCPU-hours.", "These runs were for 5 cuts of its faces together."]}}